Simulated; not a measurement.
{"formula": "EuNpO4(OH)·H2O", "space_group": "P-1", "property": "electric field gradients and quadrupole couplings", "method": {"name": "r²SCAN", "program": "dft", "known_error": "In our tests on 74 crystals, none a known magnet or with a U, 83 quadrupole couplings lay typically 10% from the measured ones, but small ones can be far off, and in four salts with nearly degenerate d orbitals Fe's Mössbauer splittings were mostly 1.6 to 3 times too large."}, "notes": ["The gradients are for atoms at rest. Vzz is the tensor's principal value of largest size. A coupling is the size of eQVzz/h, for the isotope's tabulated quadrupole moment Q (Stone, IAEA, INDC(NDS)-0833, 2021). A site's number counts its element's sites in the structure's order.", "Spin–orbit coupling is left out, which can move the gradients at and beside Eu and Np. In our tests it moved some heavy elements' by next to nothing, and Bi's in Bi₂Se₃ by over half.", "The gradients are those of the magnetic state, whose order, uneven filling of the orbitals or slight distortion can give a site a gradient or an asymmetry that the structure's symmetry forbids. Where it makes a site's atoms differ, the largest is given. An NQR line leaves out the hyperfine field of that order, which would split it.", "Our tests had no ²H. Where water or a CH₃, NH₃ or NH₄ group turns, a measured coupling is an average, and can be far smaller.", "The remaining notes are on the crystal's structure and ground state.", "r²SCAN can make the volume of a compound of divalent Eu 5% too small. It also binds trivalent Eu too weakly, by about 0.6 eV for each Eu atom beyond its usual error, in our test against measurement.", "A partly filled 5f shell has several states in r²SCAN, and a calculation can end in one that is up to 0.1 eV per atom above the lowest, with another gap and another ranking of the magnetic orders.", "The ground state's moments on neptunium are the spins alone, without the orbital moments that spin–orbit coupling brings. The real moments on neptunium, and their order, may be quite different, or they may vanish.", "r²SCAN can give a metal moments that are too large, or that the real one lacks, and can choose the wrong order."], "caution": "Some of these results are doubtful; see the notes after them.", "structure": {"cell": {"a": 6.758, "b": 6.65, "c": 6.542, "alpha": 86.85, "beta": 65.9, "gamma": 71.66}, "sites": [["Eu", "2i", 0.1724, 0.4902, 0.1795], ["Np", "1a", 0, 0, 0], ["Np", "1h", 0.5, 0.5, 0.5], ["O", "2i", 0.0725, 0.2674, 0.9868], ["O", "2i", 0.1925, 0.4913, 0.5452], ["O", "2i", 0.1788, 0.8559, 0.1541], ["O", "2i", 0.3155, 0.869, 0.6435], ["O", "2i", 0.3485, 0.1259, 0.2533], ["O", "2i", 0.4594, 0.4653, 0.8063], ["H", "2i", 0.2883, 0.9657, 0.5341], ["H", "2i", 0.3408, -0.0005, 0.1911], ["H", "2i", 0.488, 0.0975, 0.2811]], "relaxed_in": "r²SCAN", "starting_structure": "a guess, made by putting other elements into another crystal's structure, and relaxing or resizing it with learned potentials"}, "values": {"sites": {"Eu": {"Vzz_1e21_V_per_m2": null}, "Np1": {"Vzz_1e21_V_per_m2": null}, "Np2": {"Vzz_1e21_V_per_m2": null}, "O1": {"Vzz_1e21_V_per_m2": 2.91, "asymmetry": 0.42, "Vzz_axis": "towards a neighbouring Np", "isotope": "17O", "quadrupole_coupling_size_MHz": 1.8, "highest_NQR_line_MHz": 0.524}, "O2": {"Vzz_1e21_V_per_m2": 3.44, "asymmetry": 0.46, "Vzz_axis": "towards a neighbouring Np", "isotope": "17O", "quadrupole_coupling_size_MHz": 2.13, "highest_NQR_line_MHz": 0.614}, "O3": {"Vzz_1e21_V_per_m2": 2.86, "asymmetry": 0.41, "Vzz_axis": "towards a neighbouring Np", "isotope": "17O", "quadrupole_coupling_size_MHz": 1.77, "highest_NQR_line_MHz": 0.514}, "O4": {"Vzz_1e21_V_per_m2": 10.3, "asymmetry": 0.35, "Vzz_axis": "towards a neighbouring H", "isotope": "17O", "quadrupole_coupling_size_MHz": 6.4, "highest_NQR_line_MHz": 1.87}, "O5": {"Vzz_1e21_V_per_m2": -12.0, "asymmetry": 0.91, "Vzz_axis": "at 88° to the line to its nearest atom, an H", "isotope": "17O", "quadrupole_coupling_size_MHz": 7.42, "highest_NQR_line_MHz": 1.99}, "O6": {"Vzz_1e21_V_per_m2": 3.36, "asymmetry": 0.5, "Vzz_axis": "towards a neighbouring Np", "isotope": "17O", "quadrupole_coupling_size_MHz": 2.08, "highest_NQR_line_MHz": 0.598}, "H1": {"Vzz_1e21_V_per_m2": 4.02, "asymmetry": 0.04, "isotope": "2H", "quadrupole_coupling_size_MHz": 0.278, "highest_NQR_line_MHz": 0.211}, "H2": {"Vzz_1e21_V_per_m2": 3.51, "asymmetry": 0.1, "isotope": "2H", "quadrupole_coupling_size_MHz": 0.243, "highest_NQR_line_MHz": 0.188}, "H3": {"Vzz_1e21_V_per_m2": 2.95, "asymmetry": 0.11, "isotope": "2H", "quadrupole_coupling_size_MHz": 0.204, "highest_NQR_line_MHz": 0.158}}}, "ground_state": {"method": "r²SCAN", "program": "dft", "energy_above_hull_meV_per_atom": 0, "magnetic_order": "ferrimagnetic", "kind_of_order_is_decided_in_this_method": false}, "notes_on_the_results": {"notes": ["In 10²¹ V/m², Vzz comes out as +7.8 (asymmetry 0.64) at Eu. That isn't given as a value, since the f shell isn't half full, and this calculation can't be relied on for which of its orbitals are filled.", "In 10²¹ V/m², Vzz comes out as +41.3 (asymmetry 0.20) at Np1 and +39.1 (asymmetry 0.48) at Np2. That isn't given as a value, since the f shell may be partly filled, and this calculation can't be relied on for which of its orbitals are filled.", "By Löwdin's projections, O2's p orbital along the axis of Vzz holds 1.49 electrons, and the two across it 1.63 each on average; O4's p orbital along the axis of Vzz holds 1.49 electrons, and the two across it 1.74 each on average; O5's p orbital along the axis of Vzz holds 1.89 electrons, and the two across it 1.57 each on average. These counts move charge from anions to cations, so they compare only between sites with like neighbours, and to about 0.03 electron. In our tests such counts followed large changes of a gradient, but not always those of about 10%.", "At H1, H2 and H3, a coarser mesh of k-points may change the gradient by up to a quarter, or by 0.04 × 10²¹ V/m² where it is small.", "Where the asymmetry is near 1, Vzz's sign and axis say little.", "The remaining notes are on the crystal's structure and ground state.", "Its Eu has a moment of about 6 μB, which marks it as trivalent, or nearly so. The real trivalent ion has no moment in its ground state, since its orbital moment, which is left out here, cancels its spin. r²SCAN also puts its one empty majority-spin 4f level at or just above the Fermi level, which closes any real gap or makes it far too narrow.", "The magnetic order is undecided, since the lowest states are too close to rank with confidence.", "The ground state's Fermi level lies about 0.1 eV below a gap of about 1.5 eV, with 2 holes between them for every 22 atoms. r²SCAN puts europium's filled 4f states too high, which often closes a gap, and then makes its magnetic order unreliable. In that functional the crystal's electrons nearly fill whole bands, so the real one may well be a semiconductor. r²SCAN puts the filled 5f levels of neptunium too high and the empty ones too low, which can close a gap, and then makes its magnetic order unreliable. Such salts are usually insulators, so the real crystal may well have a gap."]}, "run_times": {"this_property": ["r²SCAN single point with electric field gradients, with its SCF unconverged, 2 runs (22 atoms, spin-polarised): 14 min (384 k-points) and 24 min (800 k-points) on 16 vCPUs (Intel Xeon).", "r²SCAN single point with electric field gradients, 2 runs (22 atoms, spin-polarised): 14 min (384 k-points) and 18 min (800 k-points) on 32 vCPUs (Intel Xeon).", "r²SCAN single point, with its SCF unconverged (22 atoms, 384 k-points, spin-polarised): 11 min on 16 vCPUs (Intel Xeon).", "r²SCAN single point (22 atoms, 384 k-points, spin-polarised): 15 min on 32 vCPUs (Intel Xeon).", "Together these used 38 vCPU-hours."]}}